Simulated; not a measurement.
{"formula": "Pd7In2Ga2", "space_group": "P-1", "property": "relaxed structure and formation energy", "method": {"name": "r²SCAN", "program": "dft", "known_error": "On alloys and other crystals with few anions or none in our tests, it missed measured formation enthalpies by 0.05 eV per atom and volumes by 1.5% on average. Its competing phases and elements may have used any of our builds. Put on one zero, their energies agreed within 0.13 meV per atom in nine of ten, but about one magnetic run in fifty ended in another state."}, "notes": ["A learned potential took the relaxation's first steps, and DFT finished it. No distortion of lower symmetry was looked for, except any that an order of spins or orbitals brings, so the crystal may be unstable against one.", "The hull is built from a list of measured and predicted phases of these elements, in the same method. Most of those were relaxed by a learned potential and then loosely by DFT, which in a few left the potential's cell as it was.", "In our tests the cohesive energies of 22 transition metals missed by 0.4 eV per atom on average, and a compound carries its elements' errors in proportion.", "The states at the Fermi level are averaged over about 0.1 eV.", "A label such as Pd1 counts that element's sites, in the structure's order.", "The formation energy is relative to fcc Pd (ferromagnetic in r²SCAN, unlike the real metal; the moments lower that metal by about 10 meV per Pd atom), tetragonal In and α-Ga.", "Our list of phases has no other structure of this formula, so none was compared."], "values": {"formation_energy_eV_per_atom": -0.553, "energy_above_hull_meV_per_atom": 66, "cohesive_energy_eV_per_atom": 4.11, "band_gap_eV": 0.0, "states_at_fermi_level_per_eV_per_atom": 0.35, "unenhanced_sommerfeld_coefficient_mJ_per_K2_per_mol_of_atoms": 0.83, "density_g_per_cm3": 10.44, "volume_Å3_per_atom": 16.11, "magnetic_order": "none", "dimensions_of_bonding": 3, "is_polar": false, "nearest_neighbours_Å": {"Pd–Ga": 2.5, "Pd–In": 2.65}, "neighbours": {"Pd1": "2 Ga at 2.64 Å, 6 Pd (2 at 2.74, 2 at 2.89 and 2 at 2.93 Å) and 4 In (2 at 2.83 and 2 at 3.05 Å)", "Pd2": "2 Ga at 2.54 and 2.81 Å, 7 Pd at 2.74 to 3.09 Å and 3 In (1 at 2.75, 1 at 2.87 and 1 at 3.01 Å)", "Pd3": "2 Ga at 2.55 and 2.59 Å, 3 In (2 at 2.73 and 1 at 2.93 Å) and 6 Pd at 2.84 to 2.98 Å", "Pd4": "3 Ga (1 at 2.50, 1 at 2.51 and 1 at 2.57 Å), 2 In at 2.65 and 2.94 Å and 6 Pd at 2.82 to 3.09 Å", "In": "10 Pd at 2.65 to 3.05 Å and 1 Ga at 3.15 Å", "Ga": "8 Pd at 2.50 to 2.81 Å and 1 In at 3.15 Å"}, "shortest_distances_of_other_pairs_Å": {"Ga–Ga": 3.2, "In–In": 3.62}, "lowest_mixture_of_other_formulas": [{"formula": "Pd5In2Ga", "space_group": "Pbam", "share_of_atoms": 0.727, "formation_energy_eV_per_atom": -0.61, "structure_is_from": "Alexandria"}, {"formula": "Pd2Ga", "space_group": "Pnma", "share_of_atoms": 0.273, "formation_energy_eV_per_atom": -0.645, "structure_is_from": "the Materials Project"}], "energy_above_that_mixture_meV_per_atom": 66}, "structure": {"cell": {"a": 4.642, "b": 6.601, "c": 6.823, "alpha": 113, "beta": 106.89, "gamma": 97.23}, "sites": [["Pd", "1a", 0, 0, 0], ["Pd", "2i", 0.2552, 0.4575, 0.2924], ["Pd", "2i", 0.2625, 0.128, 0.4907], ["Pd", "2i", 0.3853, 0.6942, 0.0331], ["In", "2i", 0.3073, 0.8124, 0.6961], ["Ga", "2i", 0.0425, 0.2788, 0.8129]], "relaxed_in": "r²SCAN", "before_relaxation": {"source": "a calculated one from the Alexandria database", "space_group": "P-1", "cell": {"a": 4.675, "b": 6.674, "c": 6.901, "alpha": 112.76, "beta": 106.96, "gamma": 97.57}, "sites": [["Pd", "1a", 0, 0, 0], ["Pd", "2i", 0.2554, 0.4566, 0.2923], ["Pd", "2i", 0.2639, 0.1279, 0.4913], ["Pd", "2i", 0.3859, 0.6946, 0.0336], ["In", "2i", 0.3059, 0.8107, 0.6955], ["Ga", "2i", 0.0413, 0.2787, 0.8115]]}}, "notes_on_the_results": {"notes": ["No lower state came from starting with parallel spins."]}, "run_times": {"relaxation_and_ground_state": ["The learned potential PET-MAD, first guess at the structure, which DFT may not use (11 atoms): 10 s on 4 vCPUs (AMD EPYC).", "r²SCAN single point (11 atoms, 60 k-points, spin-polarised): 27 s on 4 vCPUs (Intel Xeon).", "r²SCAN single point, 4 runs (11 atoms): from 11 s (200 k-points, light settings) to 28 s (588 k-points) on 16 vCPUs (Intel Xeon), summing to 81 s.", "r²SCAN relaxation, 2 runs (11 atoms): 35 s (240 k-points, 6 steps) and 39 s (588 k-points, 4 steps) on 16 vCPUs (Intel Xeon).", "r²SCAN single point with band energies (11 atoms, 288 k-points, bands at 664 k-points): 40 s on 16 vCPUs (Intel Xeon).", "Together these used 54 vCPU-minutes."]}}